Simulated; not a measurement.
{"formula": "AsSeS", "space_group": "P2_1", "property": "Raman spectrum", "method": {"name": "harmonic modes at Γ, from force constants by displacements in r²SCAN+rVV10, and Born charges and Raman tensors by perturbation theory in r²SCAN, with Placzek's formula for a powder's areas at 532 nm and 300 K, off resonance", "program": "The DFT code, with our own scripts for the modes, their symmetries and their areas", "known_error": "In our tests on 40 insulators, half of 110 measured Raman lines were met within 1.4%, and nine in ten within 7%; the line of largest area was the one that is measured strongest in 8 of 10 crystals (whose spectra we took from memory), and no efficiency was set against a measured one."}, "notes": ["Strongest means of largest area. Widths aren't calculated, and a narrow line may stand taller.", "Only a few kinds of bond are examined in naming a mode's motion, so it may also stretch others.", "Stability away from Γ wasn't calculated.", "The remaining notes are on the crystal's structure and ground state.", "The gap in r²SCAN+rVV10 is typically 20 to 30% too narrow, by our tests."], "caution": "Some of these results are doubtful; see the notes after them.", "values": {"lines_allowed_by_symmetry": 33, "strongest_line_cm-1": 240, "strongest_line_percent_of_area": 22, "strongest_line_efficiency_1e-9_per_cm_per_sr": 8000, "total_efficiency_1e-9_per_cm_per_sr": 36000, "lines": [{"frequency_cm-1": 30, "symmetry": "A", "area_percent_of_strongest": null, "kinetic_energy_and_motion": "Se 60%, As 30%"}, {"frequency_cm-1": 33, "symmetry": "A", "area_percent_of_strongest": null, "kinetic_energy_and_motion": "As 48%, Se 45%"}, {"frequency_cm-1": 41, "symmetry": "B", "area_percent_of_strongest": null, "kinetic_energy_and_motion": "Se 66%, As 29%"}, {"frequency_cm-1": 54, "symmetry": "B", "area_percent_of_strongest": 4, "kinetic_energy_and_motion": "Se 54%, As 26%, S 20%"}, {"frequency_cm-1": 55, "symmetry": "A", "area_percent_of_strongest": 13, "kinetic_energy_and_motion": "As 58%, S 34%"}, {"frequency_cm-1": 69, "symmetry": "B", "area_percent_of_strongest": 2, "kinetic_energy_and_motion": "Se 65%, As 22%"}, {"frequency_cm-1": 72, "symmetry": "B", "area_percent_of_strongest": 6, "kinetic_energy_and_motion": "As 45%, S 37%, Se 18%"}, {"frequency_cm-1": 76, "symmetry": "A", "area_percent_of_strongest": 34, "kinetic_energy_and_motion": "Se 69%, S 22%"}, {"frequency_cm-1": 83, "symmetry": "A", "area_percent_of_strongest": 6, "kinetic_energy_and_motion": "Se 63%, As 26%"}, {"frequency_cm-1": 92, "symmetry": "B", "area_percent_of_strongest": 6, "kinetic_energy_and_motion": "As 45%, Se 30%, S 24%"}, {"frequency_cm-1": 105, "symmetry": "A", "area_percent_of_strongest": 28, "kinetic_energy_and_motion": "Se 58%, As 22%, S 19%"}, {"frequency_cm-1": 122, "symmetry": "A", "area_percent_of_strongest": 22, "kinetic_energy_and_motion": "S 64%, Se 18%, As 18%"}, {"frequency_cm-1": 136, "symmetry": "B", "area_percent_of_strongest": "<1", "kinetic_energy_and_motion": "Se 47%, As 28%, S 25%"}, {"frequency_cm-1": 138, "symmetry": "B", "area_percent_of_strongest": 2, "kinetic_energy_and_motion": "S 87%"}, {"frequency_cm-1": 150, "symmetry": "A", "area_percent_of_strongest": 9, "kinetic_energy_and_motion": "As 62%, S 27%"}, {"frequency_cm-1": 156, "symmetry": "B", "area_percent_of_strongest": "<1", "kinetic_energy_and_motion": "As 47%, Se 29%, S 24%"}, {"frequency_cm-1": 157, "symmetry": "A", "area_percent_of_strongest": 17, "kinetic_energy_and_motion": "S 65%, Se 20%, As 16%"}, {"frequency_cm-1": 185, "symmetry": "A", "area_percent_of_strongest": 23, "kinetic_energy_and_motion": "As 70%, S 21%"}, {"frequency_cm-1": 196, "symmetry": "B", "area_percent_of_strongest": 5, "kinetic_energy_and_motion": "As 64%, S 25%"}, {"frequency_cm-1": 229, "symmetry": "A", "area_percent_of_strongest": 76, "kinetic_energy_and_motion": "Se 50%, As 48%"}, {"frequency_cm-1": 232, "symmetry": "B", "area_percent_of_strongest": 5, "kinetic_energy_and_motion": "As 55%, Se 44%"}, {"frequency_cm-1": 239, "symmetry": "B", "area_percent_of_strongest": 20, "kinetic_energy_and_motion": "As 51%, Se 47%"}, {"frequency_cm-1": 240, "symmetry": "A", "area_percent_of_strongest": 100, "kinetic_energy_and_motion": "As 50%, Se 48%"}, {"frequency_cm-1": 277, "symmetry": "A", "area_percent_of_strongest": 47, "kinetic_energy_and_motion": "Se 76%, S 16%; stretches Se–Se"}, {"frequency_cm-1": 283, "symmetry": "B", "area_percent_of_strongest": 1, "kinetic_energy_and_motion": "Se 94%; stretches Se–Se"}, {"frequency_cm-1": 296, "symmetry": "B", "area_percent_of_strongest": 2, "kinetic_energy_and_motion": "S 76%, As 24%; stretches As–S"}, {"frequency_cm-1": 297, "symmetry": "A", "area_percent_of_strongest": 4, "kinetic_energy_and_motion": "S 61%, As 22%, Se 17%"}, {"frequency_cm-1": 304, "symmetry": "A", "area_percent_of_strongest": 4, "kinetic_energy_and_motion": "S 70%, As 26%; stretches As–S"}, {"frequency_cm-1": 332, "symmetry": "B", "area_percent_of_strongest": 1, "kinetic_energy_and_motion": "S 72%, As 28%; stretches As–S"}, {"frequency_cm-1": 346, "symmetry": "B", "area_percent_of_strongest": 1, "kinetic_energy_and_motion": "S 72%, As 26%; stretches As–S"}, {"frequency_cm-1": 348, "symmetry": "A", "area_percent_of_strongest": 5, "kinetic_energy_and_motion": "S 71%, As 28%; stretches As–S"}, {"frequency_cm-1": 361, "symmetry": "B", "area_percent_of_strongest": "<1", "kinetic_energy_and_motion": "S 80%, As 19%; stretches As–S"}, {"frequency_cm-1": 363, "symmetry": "A", "area_percent_of_strongest": 2, "kinetic_energy_and_motion": "S 80%, As 19%; stretches As–S"}], "optical_modes_by_where_symmetry_allows_them": {"Raman and infrared": "17A + 16B"}, "mean_electronic_permittivity": 6.71}, "structure": {"cell": {"a": 6.556, "b": 7.584, "c": 6.626, "beta": 103.28}, "sites": [["As", "2a", 0.2211, 0, 0.3052], ["As", "2a", 0.2375, 0.5078, 0.1132], ["Se", "2a", 0.1043, 0.4035, 0.6061], ["Se", "2a", 0.3041, 0.6287, 0.7955], ["S", "2a", 0.1144, 0.0592, 0.9633], ["S", "2a", 0.3796, 0.7331, 0.324]], "relaxed_in": "r²SCAN+rVV10", "starting_structure": "a calculated one from the Alexandria database"}, "ground_state": {"method": "r²SCAN+rVV10", "program": "dft", "energy_above_hull_meV_per_atom": 82, "magnetic_order": "none"}, "notes_on_the_results": {"notes": ["Its lines under 50 cm⁻¹ aren't counted among the strongest, in the shares or in the efficiencies. They lie close to the laser's own line, and their areas go nearly as the inverse square of an unsure frequency. As calculated, and in percent of the strongest line above 50 cm⁻¹, those areas are 5 at 30, 4 at 33 and 2 at 41 cm⁻¹.", "The line at 229 cm⁻¹ is 76% as strong as the strongest, so the calculation's error could make them change places.", "In the vibration at 240 cm⁻¹, with the largest move of an atom taken as 0.1 Å, the first-order changes of length include −0.03 to +0.03 Å for As–S (2.26 to 2.28 Å long, and changing most at 2.28), +0.05 Å for Se–Se (2.33 Å long) and −0.19 to −0.05 Å for As–Se (2.43 to 2.45 Å long, and changing most at 2.43).", "For the three strongest lines above 50 cm⁻¹, the sites with at least 15% of the kinetic energy are: As2 (45%) and Se2 (41%) in the A line at 240 cm⁻¹; As1 (45%) and Se1 (44%) in the A line at 229 cm⁻¹; Se2 (39%) and Se1 (37%) in the A line at 277 cm⁻¹. An element's sites are numbered in the structure's order.", "With a least direct gap of only 1.63 eV in r²SCAN+rVV10, the Raman strengths are rough, and in our test a gap of 1.2 eV gave ZnO the wrong strongest line. They grow fast as a gap narrows, so any error in the gap shows in them, and a laser of 2.33 eV that is near the real gap, or above it, gives other strengths, by resonance.", "Polar modes are given at their transverse frequencies, with only the Raman area that is scattered within about 15 cm⁻¹ of those. Their longitudinal and oblique waves scatter at other frequencies, up to 370 cm⁻¹, and are left out of the lines, the total and the shares.", "The remaining notes are on the crystal's structure and ground state.", "The crystal's relaxation moved far from the starting structure."]}, "run_times": {"this_property": ["r²SCAN+rVV10 finite-difference Γ-point phonons with their ground state (12 atoms, 48 k-points): 3.0 min on 16 vCPUs (AMD EPYC).", "r²SCAN DFPT permittivity and Born charges with their ground state (12 atoms, 48 k-points, further k-points of its own for the field's response): 50 s on 16 vCPUs (AMD EPYC).", "r²SCAN DFPT Raman tensors and χ⁽²⁾ with their ground state (12 atoms, 48 k-points, further k-points of its own for the field's response): 2.4 min on 16 vCPUs (AMD EPYC).", "Together these used 99 vCPU-minutes."]}}